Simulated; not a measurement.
{"material": "BaTiO₃/PbSn₀.₂₅Ti₀.₇₅O₃ on PbSn₀.₂₅Ti₀.₇₅O₃(001)", "family": "junctions of perovskite oxides", "design": {"substrate": "PbSn0.25Ti0.75O3", "face": "001", "first": "BaTiO3", "second": "PbSn0.25Ti0.75O3"}, "junction": "BaTiO₃/PbSn₀.₂₅Ti₀.₇₅O₃ on PbSn₀.₂₅Ti₀.₇₅O₃(001)", "structure": "perovskite", "substrate": "PbSn₀.₂₅Ti₀.₇₅O₃", "face": "(001)", "method": {"program": "dft", "version": "0.2.0 for most permittivities and relaxations of superlattices", "settings": "PAW at 520 eV. Each layer is relaxed in r²SCAN as a strained bulk crystal. Its band edges are those of a dielectric-dependent hybrid, which is PBE0 with its share of exact exchange set once to the inverse of the layer's electronic permittivity in r²SCAN. r²SCAN adds the shifts from a finer k-mesh and from spin–orbit coupling. The potentials at the atoms of an r²SCAN superlattice line up the two layers, whose middles are held while the interfaces relax, and the barriers are the mean of its two interfaces'."}, "check_against_measurements": {"summary": "The barrier for holes was compared with five measured junctions (Schafranek et al., 2011; Treske et al., 2015; Baniecki et al., 2017; Kim et al., 2019; Hoffmann et al., 2026), which are too few for a verdict. Two of the five are photoemission values that their authors think 0.3 and 0.4 eV too small, and two more junctions were left out since laboratories disagree. Its mean error was 0.58 eV in a value, more than the measured values' mean size of 0.34 eV, and 0.43 eV in a change between two junctions, which beats predicting no change (0.73 eV) only through one of the five. Two barriers calculated as 1.1 eV were measured as 0.16 and 0.30 eV, and one calculated as −0.54 eV as 0.15 eV. HSE06, which hadn't been chosen beforehand, did better on the same five, with 0.37 eV in a value and 0.16 eV in a change. The barrier for electrons did worse than predicting no change, with a mean error of 1.2 eV on six junctions, whose values were derived from valence offsets and gaps, or from tunnelling fits that their authors call underestimates (Kim et al., 2017 and 2019; Cho et al., 2021). Alloys and the gaps are unchecked.", "properties": {"barrier for holes": {"bar": "missed, with too few cases, an error in a change of 0.43 eV, against a bar of 0.35 and 0.73 for predicting no change, and an error in a value of 0.58 eV, against a bar of 0.17", "least_change_taken_as_resolved": "0.75 eV"}}, "failed": {"barrier for electrons": "an error in a change of 0.83 eV, against a bar of 0.13 and 0.27 for predicting no change"}}, "warnings": "An alloy is one small ordered cell, the interfaces are undoped, and the atoms don't vibrate. Whether a layer could be grown, or would relax its strain, separate or take another structure, is untested. Each bulk layer keeps a centre of inversion, so a ferroelectric is calculated unpolarised. The superlattice's free planes can polarise. In five junctions with a titanate, barring their moves in the plane changed the r²SCAN line-up by up to 0.05 eV. Relaxed in the DFT code's r²SCAN, eleven alloys' lattice constants lay from 0.1% below to 0.8% above the interpolated ones, so an alloy's strains can be out by that much. Two B cations in equal amounts are in rock-salt order, whose gap may be far from a random alloy's. The layers share an AO plane at one interface and a BO₂ plane at the other, and the barriers are the mean of the two. Those planes leave no charge even where the cations' valences differ, so any electron gas is left out.", "definitions": "The barrier for electrons is the second layer's conduction edge less the first's, and that for holes is the first's valence edge less the second's. Of the four methods, the last is the result, and the only one that the check against measurements speaks of. The substrate only sets the lattice in the plane. Strain is positive under tension, against a lattice that in an alloy is interpolated linearly between calculated ones.", "barriers_from_the_first_layer_into_the_second_eV": {"r²SCAN": {"electrons": 0.054, "holes": -0.333}, "HSE06": {"electrons": 0.118, "holes": -0.619}, "dielectric-dependent hybrid": {"electrons": 0.037, "holes": -0.624}, "that hybrid with spin–orbit coupling": {"electrons": 0.017, "holes": -0.616}}, "calculated_alignment": "between straddling and staggered, as one barrier is under 0.1 eV", "layers": [{"material": "BaTiO₃", "is_an_ordered_model_of_an_alloy": false, "strains_along_the_cell_vectors_in_the_plane_percent": [-0.64, -0.64], "principal_strains_in_the_plane_percent": [-0.64, -0.64], "strain_along_the_growth_percent": 0.46, "mean_bonds_A": {"Ti–O": 1.992}, "mean_B_O_B_angles_degrees": {"in the plane": 180.0, "across the plane": 180.0}, "electronic_permittivity_r2scan": 6.03, "share_of_exact_exchange": 0.166, "orbitals_of_the_edges_r2scan": {"valence": {"O 2p": 1.0}, "conduction": {"Ti 3d": 1.0}}, "gap_eV": {"r²SCAN": 2.17, "HSE06": 3.224, "dielectric-dependent hybrid": 3.212, "that hybrid with spin–orbit coupling": 3.199}, "structure_before_relaxing_A": {"symbols": ["O", "O", "O", "O", "O", "O", "O", "O", "O", "O", "O", "O", "Ti", "Ti", "Ti", "Ti", "Ba", "Ba", "Ba", "Ba"], "cell": [[5.613, 0.0, 0.0], [0.0, 5.613, 0.0], [0.0, 0.0, 8.0187]], "positions": [[1.262925, 1.543575, -0.20049], [4.069425, 1.262925, 0.20049], [1.543575, 4.350075, -0.20049], [4.350075, 4.069425, 0.20049], [0.280619, 0.0, 2.004675], [2.525881, 2.8065, 2.004675], [1.262925, 1.543575, 4.20984], [4.069425, 1.262925, 3.80886], [1.543575, 4.350075, 4.20984], [4.350075, 4.069425, 3.80886], [-0.280619, 0.0, 6.014025], [3.087119, 2.8065, 6.014025], [0.0, 0.0, 0.0], [2.8065, 2.8065, 0.0], [0.0, 0.0, 4.00935], [2.8065, 2.8065, 4.00935], [2.8065, 0.0, 2.004675], [0.0, 2.8065, 2.004675], [2.8065, 0.0, 6.014025], [0.0, 2.8065, 6.014025]]}, "structure_after_relaxing_A": {"symbols": ["O", "O", "O", "O", "O", "O", "O", "O", "O", "O", "O", "O", "Ti", "Ti", "Ti", "Ti", "Ba", "Ba", "Ba", "Ba"], "cell": [[5.613, 0.0, 0.0], [0.0, 5.613, 0.0], [0.0, 0.0, 8.024986]], "positions": [[1.403266, 1.403269, 8.024972], [4.209766, 1.403231, 1.4e-05], [1.403234, 4.209769, 8.024972], [4.209734, 4.209731, 1.4e-05], [1.4e-05, -7e-06, 2.006246], [2.806486, 2.806493, 2.006246], [1.403266, 1.403269, 4.012507], [4.209766, 1.403231, 4.012479], [1.403234, 4.209769, 4.012507], [4.209734, 4.209731, 4.012479], [5.612986, 7e-06, 6.018739], [2.806514, 2.806507, 6.018739], [-0.0, 0.0, 0.0], [2.8065, 2.8065, 0.0], [-0.0, 0.0, 4.012493], [2.8065, 2.8065, 4.012493], [2.80649, -8e-06, 2.006246], [1e-05, 2.806492, 2.006246], [2.80651, 8e-06, 6.018739], [-1e-05, 2.806508, 6.018739]]}}, {"material": "PbSn₀.₂₅Ti₀.₇₅O₃", "is_an_ordered_model_of_an_alloy": true, "strains_along_the_cell_vectors_in_the_plane_percent": [0.0, 0.0], "principal_strains_in_the_plane_percent": [-0.0, -0.0], "strain_along_the_growth_percent": 0.17, "mean_bonds_A": {"Sn–O": 2.052, "Ti–O": 1.977}, "mean_B_O_B_angles_degrees": {"in the plane": 168.7, "across the plane": 171.1}, "electronic_permittivity_r2scan": 6.95, "share_of_exact_exchange": 0.144, "orbitals_of_the_edges_r2scan": {"valence": {"O 2p": 0.725, "Pb 6s": 0.27}, "conduction": {"Ti 3d": 0.998}}, "gap_eV": {"r²SCAN": 1.89, "HSE06": 2.722, "dielectric-dependent hybrid": 2.624, "that hybrid with spin–orbit coupling": 2.601}, "structure_before_relaxing_A": {"symbols": ["O", "O", "O", "O", "O", "O", "O", "O", "O", "O", "O", "O", "Sn", "Ti", "Ti", "Ti", "Pb", "Pb", "Pb", "Pb"], "cell": [[5.613, 0.0, 0.0], [0.0, 5.613, 0.0], [0.0, 0.0, 7.938]], "positions": [[1.262925, 1.543575, -0.19845], [4.069425, 1.262925, 0.19845], [1.543575, 4.350075, -0.19845], [4.350075, 4.069425, 0.19845], [0.280651, 0.0, 1.9845], [2.525849, 2.8065, 1.9845], [1.262925, 1.543575, 4.16745], [4.069425, 1.262925, 3.77055], [1.543575, 4.350075, 4.16745], [4.350075, 4.069425, 3.77055], [-0.280651, 0.0, 5.9535], [3.087151, 2.8065, 5.9535], [0.0, 0.0, 0.0], [2.8065, 2.8065, 0.0], [0.0, 0.0, 3.969], [2.8065, 2.8065, 3.969], [2.8065, 0.0, 1.9845], [0.0, 2.8065, 1.9845], [2.8065, 0.0, 5.9535], [0.0, 2.8065, 5.9535]]}, "structure_after_relaxing_A": {"symbols": ["O", "O", "O", "O", "O", "O", "O", "O", "O", "O", "O", "O", "Sn", "Ti", "Ti", "Ti", "Pb", "Pb", "Pb", "Pb"], "cell": [[5.613, 0.0, 0.0], [0.0, 5.613, 0.0], [-0.004532, -0.02646, 7.951357]], "positions": [[1.243194, 1.600573, 7.900473], [3.990806, 1.253814, 0.139112], [1.617662, 4.332726, 7.812245], [4.365274, 3.985967, 0.050884], [0.144295, -0.084146, 2.042259], [2.67688, 2.869668, 2.001653], [1.443973, 1.348769, 4.020914], [4.245681, 1.429765, 3.845081], [1.362787, 4.156775, 4.106276], [4.164495, 4.237771, 3.930443], [5.464173, 0.057686, 5.909098], [2.931587, 2.716872, 5.949704], [0.0, -0.0, 0.0], [2.8065, 2.8065, -0.0], [-0.002266, -0.01323, 3.975678], [2.804234, 2.79327, 3.975678], [2.795626, -0.027339, 2.046253], [0.008882, 2.807777, 2.028969], [2.812842, 0.000879, 5.905104], [-0.013414, 2.778763, 5.922388]]}}], "superlattice": {"thicknesses_A": {"BaTiO₃": 22.1, "PbSn₀.₂₅Ti₀.₇₅O₃": 25.8}, "atoms_held": [1, 3, 6, 8, 11, 14, 17, 20, 23, 26, 29, 31, 34, 36, 39, 42, 45, 48, 51, 53, 56, 59, 63, 66, 70, 73, 76, 79, 82, 85, 89, 92, 95, 98, 102, 105, 108, 111, 115, 118], "structure_before_relaxing_A": {"symbols": ["O", "O", "O", "O", "O", "O", "O", "O", "O", "O", "O", "O", "O", "O", "O", "O", "O", "O", "O", "O", "O", "O", "O", "O", "O", "O", "O", "O", "O", "O", "O", "O", "O", "Ti", "Ti", "Ti", "Ti", "Ti", "Ti", "Ti", "Ti", "Ti", "Ti", "Ti", "Ba", "Ba", "Ba", "Ba", "Ba", "Ba", "Ba", "Ba", "Ba", "Ba", "Ba", "O", "O", "O", "O", "O", "O", "O", "O", "O", "O", "O", "O", "O", "O", "O", "O", "O", "O", "O", "O", "O", "O", "O", "O", "O", "O", "O", "O", "O", "O", "O", "O", "O", "O", "O", "O", "O", "O", "O", "Sn", "Sn", "Sn", "Ti", "Ti", "Ti", "Ti", "Ti", "Ti", "Ti", "Ti", "Ti", "Ti", "Pb", "Pb", "Pb", "Pb", "Pb", "Pb", "Pb", "Pb", "Pb", "Pb", "Pb", "Pb", "Pb"], "cell": [[5.613, 0.0, 0.0], [0.0, 5.613, 0.0], [-0.014729, -0.085995, 47.910622]], "positions": [[1.388537, 1.317274, 47.910608], [1.403266, 1.403269, 8.024972], [1.403266, 1.403269, 16.049958], [4.209766, 1.403231, 8.025], [4.209766, 1.403231, 16.049986], [1.388505, 4.123774, 47.910608], [1.403234, 4.209769, 8.024972], [1.403234, 4.209769, 16.049958], [4.209734, 4.209731, 8.025], [4.209734, 4.209731, 16.049986], [1.4e-05, -7e-06, 2.006246], [1.4e-05, -7e-06, 10.031232], [1.4e-05, -7e-06, 18.056218], [2.806486, 2.806493, 2.006246], [2.806486, 2.806493, 10.031232], [2.806486, 2.806493, 18.056218], [1.403266, 1.403269, 4.012507], [1.403266, 1.403269, 12.037493], [1.403266, 1.403269, 20.062479], [4.209766, 1.403231, 4.012479], [4.209766, 1.403231, 12.037465], [4.209766, 1.403231, 20.062451], [1.403234, 4.209769, 4.012507], [1.403234, 4.209769, 12.037493], [1.403234, 4.209769, 20.062479], [4.209734, 4.209731, 4.012479], [4.209734, 4.209731, 12.037465], [4.209734, 4.209731, 20.062451], [-1.4e-05, 7e-06, 6.018739], [-1.4e-05, 7e-06, 14.043725], [2.806514, 2.806507, 6.018739], [2.806514, 2.806507, 14.043725], [2.806514, 2.806507, 22.068711], [0.0, 0.0, 0.0], [0.0, 0.0, 8.024986], [0.0, 0.0, 16.049972], [2.8065, 2.8065, 8.024986], [2.8065, 2.8065, 16.049972], [0.0, 0.0, 4.012493], [0.0, 0.0, 12.037479], [0.0, 0.0, 20.062465], [2.8065, 2.8065, 4.012493], [2.8065, 2.8065, 12.037479], [2.8065, 2.8065, 20.062465], [2.80649, -8e-06, 2.006246], [2.80649, -8e-06, 10.031232], [2.80649, -8e-06, 18.056218], [1e-05, 2.806492, 2.006246], [1e-05, 2.806492, 10.031232], [1e-05, 2.806492, 18.056218], [2.80651, 8e-06, 6.018739], [2.80651, 8e-06, 14.043725], [-1e-05, 2.806508, 6.018739], [-1e-05, 2.806508, 14.043725], [-1e-05, 2.806508, 22.068711], [1.246593, 1.620418, 24.005667], [1.242061, 1.593958, 31.957024], [1.237529, 1.567498, 39.908381], [3.989673, 1.247199, 24.195663], [3.985141, 1.220739, 32.14702], [3.980609, 1.194279, 40.098377], [3.990806, 1.253814, 0.139112], [1.621061, 4.352571, 23.917439], [1.616529, 4.326111, 31.868796], [1.611997, 4.299651, 39.820153], [4.364141, 3.979352, 24.107435], [4.359609, 3.952892, 32.058792], [4.355077, 3.926432, 40.010149], [4.365274, 3.985967, 0.050884], [0.143162, 5.522239, 26.09881], [0.13863, 5.495779, 34.050167], [0.134098, 5.469319, 42.001524], [2.675747, 2.863053, 26.058204], [2.671215, 2.836593, 34.009561], [2.666683, 2.810133, 41.960918], [1.44284, 1.342154, 28.077465], [1.438308, 1.315694, 36.028822], [1.433776, 1.289234, 43.980179], [4.244548, 1.42315, 27.901632], [4.240016, 1.39669, 35.852989], [4.235484, 1.37023, 43.804346], [1.361654, 4.15016, 28.162827], [1.357122, 4.1237, 36.114184], [1.35259, 4.09724, 44.065541], [4.163362, 4.231156, 27.986994], [4.15883, 4.204696, 35.938351], [4.154298, 4.178236, 43.889708], [5.467572, 0.077531, 22.014292], [5.46304, 0.051071, 29.965649], [5.458508, 0.024611, 37.917006], [5.453976, -0.001849, 45.868363], [2.930454, 2.710257, 30.006255], [2.925922, 2.683797, 37.957612], [2.92139, 2.657337, 45.908969], [-0.001133, -0.006615, 24.056551], [-0.005665, -0.033075, 32.007908], [-0.010197, -0.059535, 39.959265], [2.805367, 2.799885, 24.056551], [2.800835, 2.773425, 32.007908], [2.796303, 2.746965, 39.959265], [2.8065, 2.8065, 0.0], [-0.003399, -0.019845, 28.032229], [-0.007931, -0.046305, 35.983586], [-0.012463, -0.072765, 43.934943], [2.803101, 2.786655, 28.032229], [2.798569, 2.760195, 35.983586], [2.794037, 2.733735, 43.934943], [2.794493, -0.033954, 26.102804], [2.789961, -0.060414, 34.054161], [2.785429, 5.526126, 42.005518], [0.007749, 2.801162, 26.08552], [0.003217, 2.774702, 34.036877], [-0.001315, 2.748242, 41.988234], [2.816241, 0.020724, 22.010298], [2.811709, -0.005736, 29.961655], [2.807177, -0.032196, 37.913012], [2.802645, -0.058656, 45.864369], [5.598453, 2.772148, 29.978939], [5.593921, 2.745688, 37.930296], [5.589389, 2.719228, 45.881653]]}, "structure_after_relaxing_A": {"symbols": ["O", "O", "O", "O", "O", "O", "O", "O", "O", "O", "O", "O", "O", "O", "O", "O", "O", "O", "O", "O", "O", "O", "O", "O", "O", "O", "O", "O", "O", "O", "O", "O", "O", "Ti", "Ti", "Ti", "Ti", "Ti", "Ti", "Ti", "Ti", "Ti", "Ti", "Ti", "Ba", "Ba", "Ba", "Ba", "Ba", "Ba", "Ba", "Ba", "Ba", "Ba", "Ba", "O", "O", "O", "O", "O", "O", "O", "O", "O", "O", "O", "O", "O", "O", "O", "O", "O", "O", "O", "O", "O", "O", "O", "O", "O", "O", "O", "O", "O", "O", "O", "O", "O", "O", "O", "O", "O", "O", "O", "Sn", "Sn", "Sn", "Ti", "Ti", "Ti", "Ti", "Ti", "Ti", "Ti", "Ti", "Ti", "Ti", "Pb", "Pb", "Pb", "Pb", "Pb", "Pb", "Pb", "Pb", "Pb", "Pb", "Pb", "Pb", "Pb"], "cell": [[5.613, 0.0, 0.0], [0.0, 5.613, 0.0], [-0.014729, -0.085995, 47.910622]], "positions": [[1.392199, 1.25151, 47.886139], [1.403266, 1.403269, 8.024972], [1.442332, 1.410064, 16.044637], [4.209766, 1.403231, 8.025], [4.256073, 1.38628, 16.046025], [1.394005, 4.061764, 47.885038], [1.403234, 4.209769, 8.024972], [1.442315, 4.197686, 16.044341], [4.209734, 4.209731, 8.025], [4.254522, 4.221936, 16.045872], [-0.005375, -0.00679, 1.989532], [1.4e-05, -7e-06, 10.031232], [0.003401, -0.008826, 18.057063], [2.790139, 2.803493, 2.007022], [2.806486, 2.806493, 10.031232], [2.803453, 2.800311, 18.03179], [1.353866, 1.389464, 4.007178], [1.403266, 1.403269, 12.037493], [1.35604, 1.363004, 20.053587], [4.165768, 1.417523, 4.00629], [4.209766, 1.403231, 12.037465], [4.152627, 1.374601, 20.049946], [1.357012, 4.227043, 4.010543], [1.403234, 4.209769, 12.037493], [1.364543, 4.182892, 20.049111], [4.163555, 4.198037, 4.005107], [4.209734, 4.209731, 12.037465], [4.162988, 4.16942, 20.031323], [-0.01074, 0.001969, 6.016366], [-1.4e-05, 7e-06, 14.043725], [2.796585, 2.807945, 6.023797], [2.806514, 2.806507, 14.043725], [2.824249, 2.720925, 22.032653], [-0.007704, 0.125326, 0.001657], [0.0, -0.0, 8.024986], [-0.074951, -0.001796, 16.030036], [2.8065, 2.8065, 8.024986], [2.727043, 2.807071, 16.059739], [0.083627, 0.011174, 4.016426], [-0.0, 0.0, 12.037479], [0.08304, 0.018334, 20.023636], [2.890222, 2.81793, 3.9951], [2.8065, 2.8065, 12.037479], [2.870664, 2.863139, 20.074538], [2.81666, 0.023857, 1.997483], [2.80649, -8e-06, 10.031232], [2.809819, 0.007879, 18.047398], [0.010747, 2.831949, 1.997184], [1e-05, 2.806492, 10.031232], [-0.00543, 2.801827, 18.04104], [2.819316, 0.003056, 6.02312], [2.80651, 8e-06, 14.043725], [0.012029, 2.809561, 6.023132], [-1e-05, 2.806508, 14.043725], [0.026571, 2.812421, 22.039225], [1.418197, 1.430913, 24.05644], [1.242061, 1.593958, 31.957024], [1.286314, 1.511486, 39.913377], [4.094637, 1.315885, 24.082892], [3.985141, 1.220739, 32.14702], [3.980808, 1.173707, 40.049382], [4.215689, 1.341725, 0.000339], [1.474516, 4.1725, 24.020821], [1.616529, 4.326111, 31.868796], [1.580335, 4.246902, 39.839872], [4.254844, 4.0614, 24.115442], [4.359609, 3.952892, 32.058792], [4.356663, 3.909659, 39.987107], [4.212267, 4.145567, -0.012428], [0.070172, 5.447722, 26.107388], [0.13863, 5.495779, 34.050167], [0.047139, 5.390316, 42.017677], [2.757485, 2.707255, 26.071395], [2.671215, 2.836593, 34.009561], [2.76095, 2.67271, 41.979436], [1.414116, 1.298548, 28.072479], [1.438308, 1.315694, 36.028822], [1.404697, 1.246049, 43.979824], [4.202034, 1.30176, 27.955526], [4.240016, 1.39669, 35.852989], [4.17874, 1.225873, 43.911525], [1.391704, 4.09618, 28.115037], [1.357122, 4.1237, 36.114184], [1.378175, 4.052264, 44.008924], [4.227132, 4.093075, 28.000439], [4.15883, 4.204696, 35.938351], [4.22233, 4.027017, 43.947858], [5.494529, -0.016194, 21.994937], [5.474285, -0.094229, 29.967433], [5.458508, 0.024611, 37.917006], [5.575192, -0.180516, 45.925401], [2.920675, 2.655082, 30.013841], [2.925922, 2.683797, 37.957612], [2.833212, 2.607054, 45.931769], [0.011466, -0.005421, 24.055721], [-0.005665, -0.033075, 32.007908], [-0.014722, -0.0532, 39.969827], [2.796767, 2.858158, 24.084128], [2.800835, 2.773425, 32.007908], [2.784108, 2.767021, 39.932741], [2.798973, 2.931341, -0.033801], [-0.00077, 0.107756, 28.030573], [-0.007931, -0.046305, 35.983586], [-0.01413, 0.053891, 43.981696], [2.807037, 2.917581, 28.044191], [2.798569, 2.760195, 35.983586], [2.762774, 2.873041, 43.929953], [2.797195, 0.246957, 26.037349], [2.789961, -0.060414, 34.054161], [2.792785, 5.787365, 42.000989], [-0.018568, 2.976718, 26.127585], [0.003217, 2.774702, 34.036877], [-0.084549, 2.920369, 42.020722], [2.928314, 0.190974, 22.000033], [2.826831, 0.156089, 29.974689], [2.807177, -0.032196, 37.913012], [2.775789, 0.179881, 45.930192], [5.594649, 2.942695, 29.994657], [5.593921, 2.745688, 37.930296], [5.552045, 2.980518, 45.930923]]}}, "run_times": ["r²SCAN relaxation of a strained layer in the DFT code, 4 runs (20 atoms): 30 to 207 s each on 16 vCPUs (Intel Xeon).", "r²SCAN bands and permittivity of a strained layer in the DFT code, 2 runs (20 atoms): 55 to 220 s each on 16 vCPUs (Intel Xeon).", "r²SCAN, HSE06, dielectric-dependent hybrid and spin–orbit levels of a strained layer in the DFT code, 2 runs (20 atoms): 112 to 202 s each on 16 vCPUs (Intel Xeon).", "r²SCAN relaxation of the superlattice (120 atoms): 497 s on 16 vCPUs (Intel Xeon)."]}